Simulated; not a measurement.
{"formula": "BaPdTe", "space_group": "I4_1md", "property": "point defect", "of": {"defect": "I on Te's site"}, "method": {"name": "HSE06 supercell at one k-point, with the atoms held where r²SCAN+rVV10 left them after a search in PBEsol, and corrected for its size", "program": "VASP 6.6.1, with our DFT code for the band gap and the permittivities, and pydefect 0.10.1 for the correction"}, "notes": ["Charges from +1 to −1 were calculated, in a supercell of 54 atoms whose images lie 12.8 Å apart. There, at one mean-value k-point, away from Γ, VASP relaxed ten defect structures with PBEsol, and then, with r²SCAN+rVV10, the best at each charge that the defect held. A relaxation stops, often at its first step in the second functional, once it is predicted to gain under 4 meV more in the first or 8 meV in the second, and that gain is counted. One that runs out of steps may have up to 50 meV left. The size correction (after Kumagai and Oba) uses a static permittivity of 16.5 to 17.1 by axis.", "Only the nearest neighbours are listed, so longer bonds may be left out.", "The remaining notes are on the crystal's structure and ground state.", "Without spin–orbit coupling, a narrow gap in r²SCAN+rVV10 of a compound of Sb, Te, Hg or Tl can be too wide as well as too narrow."], "caution": "Some of these results are doubtful; see the notes after them.", "structure": {"cell": {"a": 4.625, "c": 16.292}, "sites": [["Ba", "4a", 0, 0, 0], ["Pd", "4a", 0, 0, 0.4178], ["Te", "4a", 0, 0, 0.584]], "relaxed_in": "r²SCAN+rVV10", "starting_structure": "a calculated one from the Alexandria database"}, "values": {"host_band_gap_eV": 1.07, "stable_charges": [1, 0], "transition_levels": [{"charges": "+1/0", "above_valence_band_eV": null, "below_conduction_band_eV": null}]}, "ground_state": {"method": "r²SCAN+rVV10", "program": "our DFT code", "energy_above_hull_meV_per_atom": 60, "magnetic_order": "none"}, "notes_on_the_results": {"notes": ["VASP then ran HSE06 on two of the defect's structures and on the perfect cell, with the atoms held. Those are the states that were stable in r²SCAN or might become so, and the hybrid hasn't tested any other charge. The valence-band top is the perfect cell's highest level, moved by r²SCAN's step from its k-point to the true top, and the gap of 1.1 eV is HSE06's by our DFT code. These values leave out spin–orbit coupling, which hardly changes the ground state's gap.", "A carrier is widely spread in the hybrid. In so small a cell its exchange with itself and the size correction then make its level too deep, so that isn't settled.", "As the Fermi level rises through the gap, the defect's charge goes from +1 to 0. (+1/0) isn't settled, and came out 0.93 eV above the valence-band top and 0.14 eV below the conduction-band bottom. No negative state was found to be stable in the gap.", "Counting from the valence-band top, the study from r²SCAN+rVV10's energies, in the same gap, has (+1/0) shallow, under 0.01 eV from the conduction-band bottom by a hydrogen-like model.", "At a charge of +1, it has 3 Pd at 2.75 Å, where Te had 3 Pd at 2.69 Å. At a charge of 0, with one unpaired electron, it has 3 Pd at 2.76 Å, where Te had 3 Pd at 2.69 Å.", "At a charge of 0 a carrier has a wide orbital, which in so small a cell gains up to 0.08 eV too much by exchange with itself, so it may be bound that much less.", "At a charge of −1 the extra electrons spread widely from each of the search's usual starting structures that settled in PBEsol, whose conduction band lies too low. So four distorted starting structures were relaxed again at a k-point where that band lies 0.17 eV higher. None gave a settled structure with those electrons localised in the gap. A DX centre isn't ruled out.", "The remaining notes are on the crystal's structure and ground state.", "Another structure of this formula, one from Alexandria in space group P6_3/mmc, lies 11 meV per atom below the crystal."], "on_the_method": {"known_error": "Twenty donors' levels were 0.13 eV from measured ones on average, but the eight deeper than 0.1 eV were 0.3 off and the worst 1.2."}}, "run_times": {"this_property": ["Our DFT code, r²SCAN single point, 2 runs (6 atoms): 8 s (75 k-points) and 12 s (243 k-points) on 4 vCPUs (AMD EPYC).", "Our DFT code, r²SCAN single point with band energies, 3 runs (6 atoms, 147 k-points): from 10 s (bands at 9 k-points) to 23 s (bands at 87 k-points) on 4 vCPUs, summing to 43 s.", "Our DFT code, HSE06 single point with band energies (6 atoms, 147 k-points, bands at 5 k-points): 2.5 min on 16 vCPUs (AMD EPYC).", "Our DFT code, HSE06 single point (6 atoms, 147 k-points): 64 s on 16 vCPUs (Intel Xeon).", "Our DFT code, r²SCAN DFPT Γ-point phonons, permittivity and Born charges with their ground state (6 atoms, 243 k-points, further k-points of its own for the field's response): 82 s on 16 vCPUs (AMD EPYC).", "pydefect, finite-size charge corrections, 10 runs: 2 to 3 s each on 4 vCPUs, summing to 21 s.", "Its runs, timed or not, include those on the perfect crystal, and the semilocal search for the defect's structures."]}}